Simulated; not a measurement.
{"formula": "Sr3MnTi2O9", "space_group": "P-3m1", "property": "infrared spectrum", "method": {"name": "r²SCAN+U (U = 1.7 eV on Mn and 1.4 eV on Ti), from the harmonic vibrations at Γ and the Born charges, with those charges from Berry phases, and with the electronic permittivity in HSE06", "program": "dft", "known_error": "In our tests of r²SCAN on 200 measured infrared and Raman lines of 41 crystals, half of the frequencies were within 1.6% and nine in ten within 7%, soft ones worst, but no intensity was compared with a measurement; none of those tests was on a magnet."}, "notes": ["In our tests HSE06's electronic permittivity was 5% below the measured one in MnO, and 7 to 25% below PBEsol+U's in four oxides.", "By symmetry, the optical modes are 4A1g + 5Eg, seen in Raman spectra alone; 7A2u + 9Eu, seen in infrared spectra alone; and 2A1u + A2g, seen in neither.", "Only a few kinds of bond are examined in naming a mode's motion, so it may also stretch others.", "The magnetic order has less symmetry than the atoms, and the modes are averaged over its domains, so any splitting that it causes is left out.", "The lines are at their harmonic, transverse frequencies. Stability away from Γ wasn't calculated. Intensities are areas, averaged over directions and for a mole of the formula as it's written. A relative one has the largest as 100, and is null where symmetry forbids the line. Brackets give the direction of the field that is absorbed. Only the main shares of the kinetic energy are given.", "The remaining notes are on the crystal's structure and ground state.", "In our tests on oxides, the gap in r²SCAN with a U missed measured ones by 0.5 eV on average, and was about as often too wide as too narrow.", "r²SCAN+U can choose the wrong magnetic order, or give one to a crystal that really has none."], "caution": "The crystal's structure or ground state is in some doubt; see the notes after the results.", "values": {"infrared_active_lines": 16, "strongest_line_cm-1": 214, "its_intensity_km_per_mol": 10201, "total_intensity_km_per_mol": 29401, "highest_polar_longitudinal_frequency_cm-1": 836, "lines": [{"frequency_cm-1": 118, "symmetry": "A2u (∥ c)", "relative_intensity": 7, "raman_active": false, "kinetic_energy": "Sr 87%"}, {"frequency_cm-1": 127, "symmetry": "A1g", "relative_intensity": null, "raman_active": true, "kinetic_energy": "Sr 95%"}, {"frequency_cm-1": 129, "symmetry": "Eg", "relative_intensity": null, "raman_active": true, "kinetic_energy": "Sr 91%"}, {"frequency_cm-1": 129, "symmetry": "Eu (⊥ c)", "relative_intensity": 6, "raman_active": false, "kinetic_energy": "Sr 85%"}, {"frequency_cm-1": 150, "symmetry": "Eu (⊥ c)", "relative_intensity": 42, "raman_active": false, "kinetic_energy": "O 69%, Sr 29%"}, {"frequency_cm-1": 150, "symmetry": "A2g", "relative_intensity": null, "raman_active": false, "kinetic_energy": "O 100%"}, {"frequency_cm-1": 155, "symmetry": "A2u (∥ c)", "relative_intensity": 18, "raman_active": false, "kinetic_energy": "Sr 50%, O 43%"}, {"frequency_cm-1": 160, "symmetry": "Eg", "relative_intensity": null, "raman_active": true, "kinetic_energy": "O 90%"}, {"frequency_cm-1": 162, "symmetry": "Eu (⊥ c)", "relative_intensity": 4, "raman_active": false, "kinetic_energy": "O 63%, Sr 27%"}, {"frequency_cm-1": 163, "symmetry": "A1u", "relative_intensity": null, "raman_active": false, "kinetic_energy": "O 100%"}, {"frequency_cm-1": 214, "symmetry": "Eu (⊥ c)", "relative_intensity": 100, "raman_active": false, "kinetic_energy": "Ti 63%, O 21%", "motion": "stretches Ti–O"}, {"frequency_cm-1": 221, "symmetry": "A2u (∥ c)", "relative_intensity": 51, "raman_active": false, "kinetic_energy": "Ti 56%, O 22%", "motion": "stretches Ti–O"}, {"frequency_cm-1": 286, "symmetry": "Eu (⊥ c)", "relative_intensity": 0, "raman_active": false, "kinetic_energy": "O 100%"}, {"frequency_cm-1": 287, "symmetry": "A1u", "relative_intensity": null, "raman_active": false, "kinetic_energy": "O 100%"}, {"frequency_cm-1": 363, "symmetry": "A2u (∥ c)", "relative_intensity": 2, "raman_active": false, "kinetic_energy": "Mn 53%, O 35%"}, {"frequency_cm-1": 372, "symmetry": "A1g", "relative_intensity": null, "raman_active": true, "kinetic_energy": "Ti 61%, O 36%"}, {"frequency_cm-1": 375, "symmetry": "Eg", "relative_intensity": null, "raman_active": true, "kinetic_energy": "Ti 76%, O 23%"}, {"frequency_cm-1": 387, "symmetry": "Eu (⊥ c)", "relative_intensity": 3, "raman_active": false, "kinetic_energy": "Mn 48%, O 43%"}, {"frequency_cm-1": 423, "symmetry": "Eg", "relative_intensity": null, "raman_active": true, "kinetic_energy": "O 82%, Ti 17%"}, {"frequency_cm-1": 432, "symmetry": "Eu (⊥ c)", "relative_intensity": 0, "raman_active": false, "kinetic_energy": "O 70%, Mn 24%"}, {"frequency_cm-1": 476, "symmetry": "A2u (∥ c)", "relative_intensity": 0, "raman_active": false, "kinetic_energy": "O 75%, Mn 18%"}, {"frequency_cm-1": 477, "symmetry": "A1g", "relative_intensity": null, "raman_active": true, "kinetic_energy": "O 68%, Ti 30%"}, {"frequency_cm-1": 513, "symmetry": "Eu (⊥ c)", "relative_intensity": 0, "raman_active": false, "kinetic_energy": "O 100%", "motion": "stretches Ti–O"}, {"frequency_cm-1": 538, "symmetry": "Eu (⊥ c)", "relative_intensity": 36, "raman_active": false, "kinetic_energy": "O 99%", "motion": "stretches Ti–O and Mn–O"}, {"frequency_cm-1": 540, "symmetry": "A2u (∥ c)", "relative_intensity": 17, "raman_active": false, "kinetic_energy": "O 97%", "motion": "stretches Ti–O and Mn–O"}, {"frequency_cm-1": 547, "symmetry": "Eg", "relative_intensity": null, "raman_active": true, "kinetic_energy": "O 100%", "motion": "stretches Mn–O and Ti–O"}, {"frequency_cm-1": 796, "symmetry": "A1g", "relative_intensity": null, "raman_active": true, "kinetic_energy": "O 95%", "motion": "stretches Ti–O and Mn–O"}, {"frequency_cm-1": 830, "symmetry": "A2u (∥ c)", "relative_intensity": 0, "raman_active": false, "kinetic_energy": "O 96%", "motion": "stretches Ti–O"}]}, "structure": {"cell": {"a": 5.473, "c": 6.705}, "sites": [["Sr", "1a", 0, 0, 0], ["Sr", "2d", "1/3", "2/3", 0.3359], ["Mn", "1b", 0, 0, 0.5], ["Ti", "2d", "1/3", "2/3", 0.8301], ["O", "3e", 0.5, 0, 0], ["O", "6i", 0.1639, 0.8361, 0.6634]], "relaxed_in": "r²SCAN+U (U = 1.7 eV on Mn and 1.4 eV on Ti)", "starting_structure": "a calculated one from the Alexandria database"}, "ground_state": {"method": "r²SCAN+U", "program": "dft", "energy_above_hull_meV_per_atom": 0, "magnetic_order": "antiferromagnetic"}, "notes_on_the_results": {"notes": ["The Born charges, as means over directions and each element's atoms, are 2.52 for Sr, 5.37 for Mn, 7.31 for Ti and −3.06 for O. A line's dipole needn't follow from the mean Born charges, since their principal values run from −5.84 to −1.72 for O.", "The remaining notes are on the crystal's structure and ground state.", "A non-collinear magnetic order, of which none was calculated, is likely to be lower."]}, "run_times": {"this_property": ["r²SCAN+U finite-difference Γ-point phonons with their ground state (30 atoms, 48 k-points, spin-polarised): 8.2 min on 16 vCPUs (AMD EPYC).", "r²SCAN+U single point with Berry-phase polarisation, 28 runs (30 atoms, 90 k-points, spin-polarised): 21 to 64 s each on 16 vCPUs (AMD EPYC), summing to 22 min.", "HSE06 single point (30 atoms, 18 k-points, spin-polarised): 38 s on 16 vCPUs (AMD EPYC).", "HSE06 DFPT permittivity and Born charges with their ground state (30 atoms, 18 k-points, further k-points of its own for the field's response, spin-polarised): 5.8 min on 32 vCPUs (AMD EPYC).", "Together these used 11 vCPU-hours."]}}